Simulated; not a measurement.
{"formula": "Na6O(AsO4)I", "space_group": "F-43m", "property": "Bader charges", "method": {"name": "r²SCAN, with Bader's analysis of the density", "program": "our DFT code", "known_error": "In our tests on over 100 crystals, our DFT code's and VASP's mean charges of an element differed by 0.01 e in the median, and by about 0.3 e at most, in perchlorates, where our DFT code's match a calculation with all the electrons."}, "notes": ["Sites are numbered by element in the order of the structure's list, and are given only where an element's atoms differ by 0.05 e or more.", "A Bader charge is not an oxidation state: in a salt it's usually smaller, and in an alloy it also counts how the atoms share the space.", "Our own script averages the atoms' charges, and gives any maximum of the density on a bond between two like atoms of a non-metal or metalloid to those atoms.", "The values leave out spin–orbit coupling.", "The remaining notes are on the crystal's structure and ground state.", "The gap in r²SCAN is typically 20 to 30% too narrow, by our tests."], "values": {"mean_charges_e": {"Na": 0.86, "As": 2.76, "O": -1.41, "I": -0.87}, "charges_of_unlike_sites_e": {"O1": -1.61, "O2": -1.36}, "mean_basin_volumes_Å3": {"Na": 9.4, "As": 8.1, "O": 20.3, "I": 54.7}}, "structure": {"cell": {"a": 9.616}, "sites": [["Na", "24f", 0.2344, 0, 0], ["As", "4c", 0.25, 0.25, 0.25], ["O", "4a", 0, 0, 0], ["O", "16e", 0.3521, 0.3521, 0.3521], ["I", "4d", 0.75, 0.75, 0.75]], "relaxed_in": "r²SCAN", "starting_structure": "a calculated one, made by putting other elements into a structure from the Materials Project or the Crystallography Open Database and relaxing it with the learned potential PET-OMat"}, "ground_state": {"method": "r²SCAN", "program": "our DFT code", "energy_above_hull_meV_per_atom": 0, "magnetic_order": "none"}, "run_times": {"this_property": ["Our DFT code, r²SCAN single point with Bader charges (13 atoms, 6×6×6 k-mesh): 16 s on 4 vCPUs (Intel Xeon)."]}}